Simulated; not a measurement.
{"film": "amorphous In–Ga–Zn oxide (In:Ga:Zn = 5:1:6)", "defect": "a proton", "series": "Protons in whole cells of amorphous In–Ga–Zn oxides, from film to film", "method": "Plane-wave PAW DFT in our DFT code, at the one k-point (¼, ¼, ¼) and at the film's own fixed lattice. r²SCAN found the structures, with the middle of a smooth cutoff at 330 eV in the searches and then at 540 eV. HSE06, DD-PBE0 and HISS are single points at those structures, at 510 eV. DD-PBE0 has 1/ε∞ = 0.256 of exact exchange, by the film's calculated ε∞, and HISS is a double range-separated hybrid. An even number of electrons was relaxed without spin, and then tested for a lower magnetic state in r²SCAN, but not in the hybrids. \"HSE06, relaxed\" has each structure converged again in HSE06. The search alone was at the k-point (½, ½, ½). A site is named by the metals about its O in the perfect film. The proton was relaxed from three starts on every O, and from more on the lower ones, with no anneal of the film. The hydride was relaxed in holes throughout the cell, and again about the lowest. A minimum or a hop wasn't kept if its atoms that move over 0.5 Å are 20 or more, and form a chain across the cell, and so join their own images. A glass can relax for good when it's disturbed. So at low or limiting minima the defect was undone and the film relaxed, and any gain of over 0.05 eV was added back there, and at each minimum that is nearer to that film than to the first. That test can miss a gain, so a low site may still owe some of its depth to one. It can also find a gain that a form hadn't taken, which puts that form too high. H⁻ was also searched at a few single sites of the same cell, at (¼, ¼, ¼) and with its hops. The lowest of those forms count too where, after tests for a chain and for a gain, they lie clearly under the others in r²SCAN or in a hybrid's single point. At −1, H was also searched throughout the cell as a hydroxyl beside two electrons that metals trap, mostly by drawing two metals together as the O between them made way. That search was at (¼, ¼, ¼), and passed over any form whose undoing left the glass itself lower. Each such form has its own correction for images. It had no hops, so how fast it arises is unknown. The table's energies are r²SCAN single points at 540 eV on the search's structures. An O's lowest minimum may also be one that the search for hops came upon, and the low sites were searched hardest. The cell's lowest were relaxed again at 540 eV. A linear fit of ours, of the hybrids' energies to interatomic distances, then picked any further minima of charge +1 that a hybrid might put under the lowest, and up to three of those were converged too. One was passed over if it lay in another relaxed film, or if its own or a neighbour's undoing showed a gain in r²SCAN, or by that fit one of over half its depth in a hybrid. No value is the fit's. A formation energy has the Fermi level at the same method's conduction edge, with the atoms at rest, counts O from ½O₂ and H from ½H₂, and has Kumagai and Oba's correction for a charge's images, as the mean over the cell's converged structures at that charge. The level is the Fermi level at which the lowest forms that were found at the two charges tie, wherever they lie in the cell. It's counted from that edge, so one in the gap is negative. Lengths, charges and harmonic wavenumbers are r²SCAN's. In, Ga and Zn count as bonded to O within 2.65, 2.35 and 2.5 Å, and to H within 2.45, 2.2 and 2.25. A bond to O is broken or made if it passes that by 0.15 Å on both sides.", "film's_making": "The film is modelled by 7 cubic, periodic and stoichiometric cells of 162 atoms, with no surface and no hydrogen of their own. A learned potential cooled each from a melt, at 10 K/ps from 1,900 to 700 K, at no pressure. 1 more of this film's cells was dropped for beginning to crystallise. r²SCAN relaxed the cells to zero pressure, though a cube keeps a shear stress of about 1 GPa, and aged them: it put a vacancy (neutral, and +2) or a proton at each O, or a hydride beside each metal atom, relaxed, undid that and relaxed again, and kept any form that was over 0.04 eV lower with no O–O or metal–metal bond. A wider search can still find lower ones. A sputtered or ALD film isn't made so, and its structure may differ.", "known_errors": "In six cells of different compositions, r²SCAN's search for the proton went on with more starts at every O and about 70% more hops, which lowered the lowest site in one, by 0.06 eV. An anneal by a learned potential, of 32 ps at up to 900 K, then led to a deeper site in two, by 0.12 and 0.18 eV (9 and 15% of the long-range barrier), or in all six, by up to 0.5, if changes that span the cell count. None of those cells was of lowered density. Some of a site's depth in a hybrid may be a gain of the film's that r²SCAN lacks. The remaining tests were of defects at single sites in such films. Forms in five compositions were relaxed again in cells eight times as large, in r²SCAN at the lower cutoff and with no new search. Some bare vacancies then gave their electrons to the band, and fell by 0.4 to 1.5 eV (30% of r²SCAN's gap or more), so the small cell can hold forms that a film wouldn't. They were all three neutral ones whose filled level lay within 0.3 eV of the conduction edge, three of 13 from there to 0.7, and seven of nine at +1 within 0.6, but none of 13 deeper forms. With electrons kept at the defect, 39 levels moved by 0.05 eV (root mean square; 4% of that gap), and 81 formation energies by 0.06, but 20 others, in which more than five atoms move over 0.5 Å, by 0.18 (15%). At the same structures, 16 r²SCAN levels differed in VASP by 0.04 eV, and 40 formation energies by 0.07 (root mean squares; 3 and 5% of the gap). From each method's conduction edge, 29 levels lay on average 0.57 eV higher in r²SCAN than in the RPA with G₀W₀'s edge, and 0.40 higher in HSE06 (19 and 14% of G₀W₀'s gap). DD-PBE0's and HISS's differed from the RPA's by 2 and 5% of it (root mean squares), though their gaps are 17% wider. Those tests were made before the hydroxyl was searched at −1. With about twice the starts its energy stayed within 0.05 eV at 17 of 24 sites, fell at six, by up to 0.3 eV (about 25% of r²SCAN's gap), and rose at one, by 0.4. A site then also starts from the whole cell's other minima, which lowered about one in eight, by a median of 0.3 eV and up to 1.2. Others may be missed by as much. In cells eight times as large, 20 forms with two electrons trapped beside one H were relaxed again too. Five of the nine whose filled level lay over r²SCAN's conduction edge or within 0.3 eV of it gave them to the band, but none of 11 deeper ones. With their electrons kept, their levels moved by 0.05 eV (root mean square; 3% of r²SCAN's gap). With the hydroxyl, 13 r²SCAN levels differed in VASP by 0.02 eV (2% of the gap), and 11 lay on average 0.57 eV over the RPA's, HSE06's 0.36 over, DD-PBE0's 0.04 under and HISS's 0.06 over (19, 12, 1 and 2% of G₀W₀'s gap). The correction for images puts its whole charge at the H, which by a model of two point charges lowers its level by about 0.02 eV.", "lab_check": "We found no measured thermodynamic level or formation energy of this defect in an amorphous film, so those and their trends with composition are unchecked. r²SCAN and HSE06 make H a shallow donor in crystalline ZnO, In₂O₃ and β-Ga₂O₃, as H or muonium is observed to be, while DD-PBE0 and HISS put its (+1/−1) level 0.3 eV under β-Ga₂O₃'s conduction edge. In dense amorphous InGaZnO₄ each method makes the lowest H⁺ stabler than the lowest H⁻ up to the conduction edge, in all eight cells, and in HSE06 no neutral atom was stable at any of 58 sites, as measured carriers and muons imply. A hydroxyl beside two trapped electrons, which was searched after that check, is stabler than the cell's lowest H⁺ at the edge in one of them in DD-PBE0 and HISS, and in none in r²SCAN or HSE06. With no bar set, H⁻'s filled level there (at the 50 or so sites where it stood out from the valence band) was on average 27% shallower in HSE06 than a measured state that grows with H but may be OH's, and 3 to 6% deeper in HISS and DD-PBE0. Five of hydrogen's harmonic wavenumbers in crystalline ZnO and In₂O₃ were 5.3% from measured ones in r²SCAN (root mean square, with the stretches' anharmonicity taken out), which just misses our bar of 5%. HSE06's gap of amorphous InGaZnO₄ is 21% under measured ones, and DD-PBE0's and HISS's are 8 to 9% over.", "cell": {"name": "cell 5", "atoms": "In30 Ga6 Zn36 O90", "side_Å": 12.78, "film's_density_g/cm³": 6.14, "defects_per_cm³": "5e+20"}, "table_in_r²SCAN": {"columns": "the O and its metals; and at its lowest minimum, H's distances to that O and to the next in Å, the furthest move of an atom of the film in Å, and the energy. Energies are in eV, over the table's lowest.", "rows": ["72 In2GaZn 0.974 2.43 0.7 0.71", "73 InZn2 0.971 2.62 1.2 0.45", "74 In2Zn2 0.976 2.11 0.8 1.01", "75 In2Zn2 0.972 2.50 0.5 0.32", "76 Zn4 0.972 2.05 0.8 0.96", "77 In2Zn 1.004 1.71 0.4 0.18", "78 In2Zn2 1.002 1.65 0.7 0.18", "79 InZn3 0.973 2.35 1.4 0.86", "80 In2Zn2 0.988 1.74 0.5 0.92", "81 In3Zn 0.971 2.59 0.4 0.58", "83 In2Zn2 1.012 1.59 0.5 0.67", "84 In3Zn 0.975 2.13 1.8 0.45", "85 In3 0.989 1.89 0.6 0.23", "86 In2Zn2 0.992 1.79 0.6 0.53", "87 In2GaZn 1.024 1.55 0.6 0.52", "88 In2Zn2 0.969 2.27 1.1 0.68", "89 In3Zn 0.980 1.96 0.9 0.65", "90 In2Zn2 1.000 1.69 0.7 0.63", "91 In2Zn2 0.983 2.02 0.7 0.76", "92 In2Zn 0.975 2.05 0.7 0.34", "93 In2Zn2 0.969 2.08 1.1 0.92", "94 In2Zn2 0.976 2.38 0.8 0.72", "95 InGaZn2 0.984 1.90 0.6 1.34", "96 In2Zn2 0.979 1.96 0.8 0.76", "97 In3Zn 1.033 1.50 0.5 1.03", "98 In2Zn 1.021 1.57 0.6 0.37", "99 In3Zn 1.005 1.55 0.6 0.65", "100 InZn3 1.020 1.60 0.8 0.99", "101 In2Zn 0.973 2.27 1.3 0.01", "102 In2Zn2 0.980 2.06 0.6 0.94", "103 In2Zn 1.054 1.50 0.6 0.30", "104 In2Zn2 1.010 1.56 0.6 0.28", "105 In2Zn2 0.988 1.64 0.6 0.48", "106 InZn3 1.004 1.58 0.4 1.49", "107 In3 0.988 1.81 0.3 0.06", "108 In3Zn 0.971 2.34 0.6 0.68", "109 In2GaZn 0.969 2.47 0.7 0.26", "110 In2Zn 0.979 2.07 1.6 0.27", "111 InZn2 1.007 1.60 1.2 0.10", "112 In2GaZn 1.010 1.67 1.0 0.88", "113 In2Zn2 0.983 1.93 0.6 0.65", "114 GaZn3 0.972 2.12 0.6 0.59", "115 In2Zn2 1.018 1.61 0.7 1.05", "116 InGaZn 1.032 1.60 0.6 1.13", "117 InZn3 0.973 1.98 0.7 0.61", "118 In2Zn 0.996 1.72 0.6 0.39", "119 In2Zn 0.989 1.88 0.6 0.28", "120 In3 1.017 1.59 0.6 0.09", "121 InZn3 0.986 1.86 0.7 0.31", "122 InGaZn2 0.970 2.20 0.5 1.09", "123 In3Ga 1.007 1.63 0.6 0.24", "124 Zn4 0.984 2.07 0.5 1.19", "125 In3Zn 0.969 2.46 0.9 0.83", "126 InZn3 0.969 2.37 0.7 0.58", "127 In3Zn 0.970 2.24 0.6 0.48", "128 In3Zn 0.986 1.88 1.2 0.58", "129 In3Zn 0.976 2.16 0.6 1.24", "130 In2Zn 0.980 2.04 1.8 0.75", "131 InZn3 0.988 1.84 0.7 0.82", "133 InGaZn2 0.966 2.14 0.4 1.05", "134 InGaZn2 1.007 1.72 0.8 1.19", "135 In3Zn 1.002 1.72 1.2 0.32", "136 InGaZn2 0.971 2.02 0.6 0.54", "137 In3Zn 0.980 1.94 0.6 1.46", "138 InZn3 0.970 2.19 0.4 0.00", "139 In3 0.969 2.35 0.6 0.18", "140 InGaZn2 1.059 1.41 0.7 0.74", "141 InZn3 0.967 2.70 1.1 1.31", "142 In3Zn 0.984 2.01 0.4 0.68", "143 InGaZn2 1.009 1.72 1.1 1.71", "144 InGaZn2 0.995 1.82 0.7 0.66", "145 InGaZn 1.003 1.87 0.5 0.63", "146 InZn3 0.971 2.04 0.8 0.92", "147 InGaZn2 0.972 2.15 1.8 0.34", "148 In2Zn2 0.988 1.91 1.8 0.33", "149 InGaZn 0.998 1.68 0.8 0.61", "150 In3 0.970 2.28 0.6 0.60", "151 GaZn2 1.024 1.63 0.7 0.67", "152 InGa2 0.986 1.88 1.0 1.30", "153 InGaZn 0.979 1.89 0.7 0.48", "154 In3Zn 0.979 2.13 0.7 0.23", "155 InGaZn2 1.052 1.48 0.7 1.02", "156 Zn4 0.974 2.11 1.2 0.19", "157 InZn3 0.975 1.87 0.6 1.28", "158 In2Zn2 0.973 2.29 0.6 0.89", "159 InZn2 0.981 2.07 0.7 0.25", "160 InZn3 0.973 2.17 1.0 0.77", "161 In2Zn2 0.991 1.70 0.5 0.71"], "mean_eV": 0.66, "standard_deviation_eV": 0.37, "mean_by_metals_eV": {"In3": "0.23 at 5 sites", "InZn2": "0.27 at 3 sites", "In2Zn": "0.32 at 9 sites", "In2GaZn": "0.60 at 4 sites", "In2Zn2": "0.67 at 20 sites", "In3Zn": "0.71 at 14 sites", "InGaZn": "0.71 at 4 sites", "Zn4": "0.78 at 3 sites", "InZn3": "0.83 at 12 sites", "InGaZn2": "0.97 at 10 sites"}}, "O_on_which_no_minimum_was_kept": {"InGaZn2": 1, "In2Ga": 1}, "cell's_gap_eV": {"r²SCAN": 1.11, "HSE06": 2.16, "DD-PBE0": 2.91, "HISS": 3.03, "HSE06, relaxed": 2.22}, "lowest_at_charge_+1": [{"site": "O 138 (InZn3)", "its_metals_in_the_perfect_film_(and_how_many_O_each_has)": "Zn at 1.95 Å (4 O), Zn at 2.18 Å (5 O), Zn at 2.21 Å (5 O), In at 2.29 Å (6 O)", "hydrogen_is": "a hydroxyl", "hydrogen": [{"nearest_O_Å": 0.97, "next_O_Å": 2.2, "between_those_O_Å": 3.0, "nearest_O's_metals": "Zn at 2.04 Å (4 O), Zn at 2.22 Å (5 O), In at 2.52 Å (6 O)", "Bader_charge_e": 0.56}], "H's_wavenumbers_cm⁻¹": [3670, 862, 716], "film's_change": {"furthest_move": "O by 0.38 Å", "bonds_broken": "1 Zn–O"}, "atoms_within_3.5_Å_xyz": "H 0.00 0.00 0.00; O 0.82 -0.13 -0.51; O -1.62 1.47 0.23; Zn 1.45 1.79 -0.80; Ga -1.44 1.45 -1.59; Zn 2.26 -0.75 1.06; O 0.64 -1.98 1.61; Zn -0.46 2.05 1.76; In 0.62 -2.64 -0.47; O -1.65 -0.06 -2.56; O -1.58 -2.50 -0.81; O 1.09 2.76 0.86; O 0.40 0.81 2.96; Zn 0.11 -0.52 -3.11; O 0.08 2.35 -2.13; Zn -2.95 0.42 1.15; O -2.28 -1.20 2.06; In -0.53 -1.05 3.23", "formation_energy_eV": {"r²SCAN": -1.27, "HSE06": -1.1, "DD-PBE0": -0.79, "HISS": -0.82, "HSE06, relaxed": -1.07}}, {"site": "O 101 (In2Zn)", "its_metals_in_the_perfect_film_(and_how_many_O_each_has)": "Zn at 1.92 Å (3 O), In at 2.08 Å (6 O), In at 2.15 Å (6 O)", "hydrogen_is": "a hydroxyl", "hydrogen": [{"nearest_O_Å": 0.973, "next_O_Å": 2.27, "between_those_O_Å": 3.21, "nearest_O's_metals": "In at 2.11 Å (6 O), In at 2.20 Å (6 O)", "Bader_charge_e": 0.59}], "H's_wavenumbers_cm⁻¹": [3621, 936, 726], "film's_change": {"furthest_move": "Zn by 1.32 Å", "move_over_0.5_Å": "1 Zn and 1 O", "bonds_broken": "1 Zn–O", "bonds_made": "2 Zn–O"}, "atoms_within_3.5_Å_xyz": "H 0.00 0.00 0.00; O 0.95 0.02 0.20; O -2.21 0.53 -0.11; In 2.04 -0.40 -1.55; In 1.29 1.99 1.12; O -0.23 0.93 2.46; Zn -1.96 0.30 1.90; O 0.02 -0.77 -2.68; Zn 0.79 -2.86 0.68; O -0.27 3.04 0.37; O -0.02 -2.15 2.37; O -0.75 -3.10 -0.46; In 1.13 -0.58 3.04; In -2.08 2.62 -0.52; O 1.99 -2.56 -1.10; O 1.95 1.54 -2.45", "formation_energy_eV": {"r²SCAN": -1.26, "HSE06": -1.07, "DD-PBE0": -0.74, "HISS": -0.62, "HSE06, relaxed": -1.03}}], "lowest_H⁻_at_charge_−1,_from_151_starts": [{"hydrogen_is": "H on metal", "hydrogen": [{"nearest_O_Å": 2.623, "its_metals": "Zn at 1.71 Å (4 O), In at 1.87 Å (5 O), Zn at 2.17 Å (3 O)", "Bader_charge_e": -0.46}], "H's_wavenumbers_cm⁻¹": [1639, 790, 609], "film's_change": {"furthest_move": "O by 1.23 Å", "move_over_0.5_Å": "4 O and 1 Zn", "bonds_broken": "2 In–O and 3 Zn–O", "bonds_made": "2 Ga–O and 2 Zn–O"}, "atoms_within_3.5_Å_xyz": "H 0.00 0.00 0.00; Zn -0.66 -0.92 1.28; In -0.09 1.55 -1.04; Zn 1.74 0.60 1.15; O 0.64 -0.07 2.54; O 1.51 0.67 -2.05; O 0.44 -2.64 0.44; O -2.59 -0.27 0.82; O -1.39 2.56 0.40; O 1.99 2.19 0.15; O 2.89 -0.73 0.40; O -1.96 1.02 -2.06; Zn 0.22 -2.96 -1.47; Zn 2.80 -0.89 -1.55; Zn -3.35 0.12 -0.91", "formation_energy_eV": {"r²SCAN": 0.71, "HSE06": 0.45, "DD-PBE0": 0.12, "HISS": -0.01, "HSE06, relaxed": 0.41}, "notes": ["It came from the search at a single site, whose runs are in that one's record."]}, {"hydrogen_is": "H on metal", "hydrogen": [{"nearest_O_Å": 2.403, "its_metals": "Zn at 1.75 Å (4 O), In at 1.77 Å (5 O)", "Bader_charge_e": -0.39}], "H's_wavenumbers_cm⁻¹": [1697, 774, 696], "film's_change": {"furthest_move": "O by 0.65 Å", "move_over_0.5_Å": "1 O and 1 In", "bonds_broken": "1 In–O and 1 Zn–O", "bonds_made": "1 In–O, 1 Ga–O and 1 Zn–O"}, "atoms_within_3.5_Å_xyz": "H 0.00 0.00 0.00; Zn -0.15 1.13 1.32; In 1.10 -0.30 -1.36; O 0.67 -1.19 1.98; O -1.23 0.04 -2.28; O -1.05 2.44 -0.08; O -1.60 0.16 2.34; Zn -2.26 1.43 -1.15; O 1.92 1.42 1.79; O 1.09 -2.58 -1.29; O 1.52 1.78 -2.02; Zn 1.26 -2.71 0.81; O 3.07 -0.07 -0.75; Ga -2.46 -1.21 -1.64; Zn 0.27 2.96 -1.28; O -3.25 -0.18 -0.31; O -1.84 -2.82 -0.96", "formation_energy_eV": {"r²SCAN": 0.74, "HSE06": 0.59, "DD-PBE0": 0.26, "HISS": 0.19, "HSE06, relaxed": 0.55}}, {"hydrogen_is": "H on metal", "hydrogen": [{"nearest_O_Å": 2.42, "its_metals": "Zn at 1.66 Å (3 O), In at 1.87 Å (5 O), Zn at 2.09 Å (3 O)", "Bader_charge_e": -0.45}], "H's_wavenumbers_cm⁻¹": [1746, 806, 644], "film's_change": {"furthest_move": "O by 0.60 Å", "move_over_0.5_Å": "1 O", "bonds_broken": "1 Zn–O", "bonds_made": "1 Ga–O"}, "atoms_within_3.5_Å_xyz": "H 0.00 0.00 0.00; Zn -0.76 -0.78 1.25; In -0.03 1.44 -1.20; Zn 1.77 0.49 0.99; O 1.07 -0.14 -2.16; O 0.66 -0.07 2.42; O 0.69 -2.63 0.07; O -2.63 -0.27 0.69; O -1.33 2.50 0.24; O 1.98 2.07 -0.10; Zn 0.62 -2.30 -1.92; O -1.91 0.97 -2.20; O 3.02 -0.74 0.26; Zn -2.76 1.60 1.38", "formation_energy_eV": {"r²SCAN": 0.79, "HSE06": 0.59, "DD-PBE0": 0.25, "HISS": 0.13, "HSE06, relaxed": 0.45}, "notes": ["Converging it again in HSE06 moved an atom by 0.9 Å, to another structure, whose energy is the one given."]}], "level_(+1/−1)_with_H⁻_alone_at_−1,_from_the_conduction_edge_eV": {"r²SCAN": 0.99, "HSE06": 0.78, "DD-PBE0": 0.45, "HISS": 0.4, "HSE06, relaxed": 0.74}, "methods_agree_on_its_sign": true, "lowest_hydroxyls_beside_two_trapped_electrons_at_charge_−1,_from_405_starts": [{"hydrogen_is": "a hydroxyl", "hydrogen": [{"nearest_O_Å": 0.987, "next_O_Å": 1.91, "between_those_O_Å": 2.86, "nearest_O's_metals": "Zn at 2.02 Å (5 O), In at 2.13 Å (5 O), In at 2.37 Å (4 O)", "Bader_charge_e": 0.62}], "trapped_electrons": {"of_the_highest_filled_level": "In with 4 O has 17% (and gains 0.56 e), Zn with 4 O has 12% (and gains 0.23 e)", "closest_of_those_metals": "In–Zn at 2.77 Å, against 3.59 in the perfect film"}, "H's_wavenumbers_cm⁻¹": [3310, 1010, 864], "film's_change": {"furthest_move": "O by 1.14 Å", "move_over_0.5_Å": "4 O, 1 Zn and 1 In", "bonds_broken": "2 In–O and 3 Zn–O", "bonds_made": "1 Ga–O and 3 Zn–O"}, "atoms_within_3.5_Å_xyz": "H 0.00 0.00 0.00; O -0.21 0.17 0.95; O 0.92 -0.48 -1.60; Zn 1.29 1.13 1.90; In 2.02 1.27 -1.46; In -2.09 0.90 1.65; O 1.36 -2.29 0.91; In -0.45 -1.95 1.99; O -2.29 0.08 -1.69; O 2.76 0.78 0.67; O 0.29 2.68 -1.30; In -0.82 -0.96 -2.78; O -2.21 -2.10 0.73; In 1.43 -2.59 -1.10; O -1.72 2.86 0.72", "formation_energy_eV": {"r²SCAN": 0.28, "HSE06": 0.06, "DD-PBE0": -0.24, "HISS": -0.23, "HSE06, relaxed": -0.01}, "notes": ["Here, in r²SCAN and HSE06, the highest filled level lies over the conduction edge or within 0.3 eV of it, so in a larger cell the band may take its electrons."]}, {"hydrogen_is": "a hydroxyl", "hydrogen": [{"nearest_O_Å": 0.98, "next_O_Å": 2.1, "between_those_O_Å": 3.07, "nearest_O's_metals": "Zn at 2.15 Å (4 O), In at 2.32 Å (6 O), In at 2.46 Å (6 O)", "Bader_charge_e": 0.59}], "trapped_electrons": {"of_the_highest_filled_level": "In with 4 O has 20% (and gains 0.67 e), In with 5 O has 9% (and gains 0.22 e)", "closest_of_those_metals": "In–In at 3.00 Å, against 3.48 in the perfect film"}, "H's_wavenumbers_cm⁻¹": [3463, 954, 773], "film's_change": {"furthest_move": "O by 1.61 Å", "move_over_0.5_Å": "5 O and 2 In", "bonds_broken": "4 In–O and 4 Zn–O", "bonds_made": "1 In–O, 1 Ga–O and 5 Zn–O"}, "atoms_within_3.5_Å_xyz": "H 0.00 0.00 0.00; O -0.61 -0.26 -0.72; O 1.11 0.33 1.76; In 0.97 -1.28 -2.08; In -2.41 -1.34 0.57; O -0.78 -2.14 1.76; O 2.66 -0.63 -0.95; In -0.47 2.84 -0.34; Zn -2.32 0.71 -1.61; In -0.63 0.85 2.75; O -2.48 0.44 1.90; O 1.74 2.69 -0.26; In 1.21 -1.65 2.59; O 1.09 -3.02 -0.86; O -0.28 2.92 1.81", "formation_energy_eV": {"r²SCAN": 0.41, "HSE06": 0.17, "DD-PBE0": -0.14, "HISS": -0.16, "HSE06, relaxed": 0.11}, "notes": ["Here, in r²SCAN and HSE06, the highest filled level lies over the conduction edge or within 0.3 eV of it, so in a larger cell the band may take its electrons.", "The film doesn't go back once this form is undone, but in r²SCAN stays 0.23 eV over where it began, which could hide a gain of its own."]}, {"hydrogen_is": "a hydroxyl", "hydrogen": [{"nearest_O_Å": 0.975, "next_O_Å": 1.91, "between_those_O_Å": 2.66, "nearest_O's_metals": "In at 2.09 Å (6 O), Zn at 2.12 Å (4 O), In at 2.34 Å (5 O)", "Bader_charge_e": 0.58}], "trapped_electrons": {"of_the_highest_filled_level": "In with 5 O has 22% (and gains 0.63 e), Zn with 5 O has 6% (and gains 0.10 e)", "closest_of_those_metals": "In–Zn at 2.97 Å, against 3.58 in the perfect film"}, "H's_wavenumbers_cm⁻¹": [3536, 855, 827], "film's_change": {"furthest_move": "O by 0.64 Å", "move_over_0.5_Å": "1 O and 1 In", "bonds_broken": "1 In–O and 1 Zn–O", "bonds_made": "1 In–O, 1 Ga–O and 1 Zn–O"}, "atoms_within_3.5_Å_xyz": "H 0.00 0.00 0.00; O 0.03 0.41 0.88; O -1.32 0.01 -1.38; In -2.30 0.40 0.61; Zn 0.41 0.21 -2.36; Zn 0.35 2.41 0.24; In 1.48 -0.63 1.97; O 1.87 -0.91 -1.55; O 1.10 1.98 -1.50; O -1.58 2.41 -0.13; Zn 2.67 0.80 -0.89; O -2.04 -2.02 0.55; In -1.48 -2.02 -1.75; O 2.94 0.56 0.99; O 1.23 -2.69 1.23; Zn -1.71 2.06 -2.06", "formation_energy_eV": {"r²SCAN": 0.46, "HSE06": 0.4, "DD-PBE0": 0.12, "HISS": 0.41, "HSE06, relaxed": 0.23}, "notes": ["Here, in r²SCAN, HSE06 and HISS, the highest filled level lies over the conduction edge or within 0.3 eV of it, so in a larger cell the band may take its electrons."]}], "that_level_with_the_lower_of_H⁻_and_a_hydroxyl_beside_two_trapped_electrons_eV": {"r²SCAN": 0.78, "HSE06": 0.58, "DD-PBE0": 0.27, "HISS": 0.29, "HSE06, relaxed": 0.53}, "methods_agree_on_that_one's_sign": true, "note_on_it": "In r²SCAN and HSE06 it rests on a shallow trap, whose electrons the band may take in a larger cell.", "notes": ["The defect was undone at 78 minima of charge +1, and the film gained under 0.05 eV at each."], "run_times": ["rough r²SCAN relaxations of a search, in our DFT code, 179 runs (162 to 163 atoms): 124 to 2,540 s each on 4 vCPUs (AMD EPYC, Intel Xeon).", "r²SCAN single points at the search's sites, with the search for lower states, in our DFT code, 4 runs (163 atoms): 77 to 122 s each on one H200.", "r²SCAN relaxation and single point, in our DFT code, 10 runs (162 to 163 atoms): 12 to 17 s each on one H200.", "single points in HSE06, DD-PBE0, HISS, with the search for lower states, in our DFT code, 19 runs (162 to 163 atoms): 36 to 76 s each on one H200.", "HSE06 relaxation and single point, in our DFT code, 10 runs (162 to 163 atoms): 19 to 29 s each on one H200.", "rough r²SCAN relaxations of a search, in our DFT code (162 atoms): 46 s on 8 vCPUs (AMD EPYC).", "single points in r²SCAN, HSE06, DD-PBE0, HISS, with the search for lower states, in our DFT code (162 atoms): 128 s on one H200.", "single points in HSE06, with the search for lower states, in our DFT code (162 atoms): 34 s on one H200.", "the whole cell's rough r²SCAN force constants, by finite differences, in our DFT code, 16 runs (163 atoms): 109 to 167 s each on one H200.", "r²SCAN saddle search and single point, in our DFT code, 9 runs (163 atoms): 13 to 22 s each on one H200.", "HSE06 saddle search and single point, in our DFT code, 9 runs (163 atoms): 29 to 38 s each on one H200.", "the molecule H₂ in each method, in our DFT code (2 atoms): 73 s on one H200.", "r²SCAN saddle search and single point, in our DFT code, 4 runs (163 atoms): 193 to 413 s each on 8 vCPUs (AMD EPYC, Intel Xeon).", "single points in HSE06, DD-PBE0, HISS, with the search for lower states, in our DFT code, 7 runs (163 atoms): 41 to 49 s each on one H100.", "HSE06 saddle search and single point, in our DFT code, 4 runs (163 atoms): 28 to 38 s each on one H100.", "the whole cell's rough r²SCAN force constants, by finite differences, in our DFT code, 4 runs (163 atoms): 145 to 161 s each on one H100.", "r²SCAN force constants by finite differences, in our DFT code, 9 runs (163 atoms): 10 to 21 s each on one H200.", "r²SCAN relaxation and single point, in our DFT code, 6 runs (162 to 163 atoms): 141 to 498 s each on 8 vCPUs (AMD EPYC, Intel Xeon).", "HSE06 relaxation and single point, in our DFT code, 3 runs (163 atoms): 22 to 40 s each on one H100.", "r²SCAN force constants by finite differences, in our DFT code, 3 runs (163 atoms): 285 to 340 s each on 8 vCPUs (AMD EPYC)."]}